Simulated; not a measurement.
{"formula": "Ca5PbSe6", "space_group": "C2/m", "property": "relaxed structure and formation energy", "method": {"name": "r²SCAN+rVV10", "program": "dft"}, "notes": ["A learned potential took the relaxation's first steps, and DFT finished it. No distortion of lower symmetry was looked for, except any that an order of spins or orbitals brings, so the crystal may be unstable against one.", "The values with spin–orbit coupling rest on a further run, with no atom moved. All the others leave it out. In our tests on four compounds of Pb, formation energies lay 0.12 eV per atom below measured enthalpies on average without the coupling, and 0.03 below with it.", "The hull is built from a list of measured and predicted phases of these elements, in the same method. Most of those were relaxed by a learned potential and then loosely by DFT, which in a few left the potential's cell as it was.", "Without spin–orbit coupling, which lowers free atoms of Tl, Pb, Bi and Po, the cohesive energy is too high.", "A label such as Ca1 counts that element's sites, in the structure's order.", "The formation energy is relative to fcc Ca, fcc Pb and trigonal Se.", "Our list of phases has no other structure of this formula, so none was compared.", "The gap in r²SCAN+rVV10 is typically 20 to 30% too narrow, by our tests."], "values": {"formation_energy_eV_per_atom": -2.046, "energy_above_hull_meV_per_atom": 13, "cohesive_energy_eV_per_atom": 4.58, "band_gap_eV": 2.66, "gap_is_direct": false, "least_direct_gap_eV": 3.0, "density_g_per_cm3": 4.62, "volume_Å3_per_atom": 26.43, "magnetic_order": "none", "formation_energy_with_spin_orbit_eV_per_atom": -2.025, "band_gap_with_spin_orbit_eV": 2.63, "least_direct_gap_with_spin_orbit_eV": 2.94, "dimensions_of_bonding": 3, "is_polar": false, "nearest_neighbours_Å": {"Ca–Se": 2.92, "Pb–Se": 3.04}, "neighbours": {"Ca1": "6 Se (2 at 2.92 and 4 at 2.98 Å) [CaSe₆ octahedron]", "Ca2": "6 Se (2 at 2.94, 2 at 2.96 and 2 at 2.99 Å) [CaSe₆ octahedron]", "Ca3": "6 Se (4 at 2.97 and 2 at 2.98 Å) [CaSe₆ octahedron]", "Pb": "6 Se at 3.04 Å [PbSe₆ octahedron]", "Se1": "5 Ca (1 at 2.92, 2 at 2.96 and 2 at 2.98 Å) and 1 Pb at 3.04 Å", "Se2": "5 Ca at 2.94 to 2.99 Å and 1 Pb at 3.04 Å"}, "lowest_mixture_of_other_formulas": [{"formula": "CaSe", "space_group": "Fm-3m", "share_of_atoms": 0.833, "formation_energy_eV_per_atom": -2.337, "structure_is_from": "the Materials Project"}, {"formula": "PbSe", "space_group": "Fm-3m", "share_of_atoms": 0.167, "formation_energy_eV_per_atom": -0.669, "structure_is_from": "the Materials Project"}], "energy_above_that_mixture_meV_per_atom": 13}, "structure": {"cell": {"a": 7.299, "b": 12.64, "c": 7.293, "beta": 109.5}, "sites": [["Ca", "2a", 0, 0, 0], ["Ca", "4g", 0, 0.3358, 0], ["Ca", "4h", 0, 0.1673, 0.5], ["Pb", "2d", 0, 0.5, 0.5], ["Se", "4i", 0.2437, 0, 0.7542], ["Se", "8j", 0.2445, 0.1705, 0.2456]], "relaxed_in": "r²SCAN+rVV10", "before_relaxation": {"source": "a calculated one from the Alexandria database", "space_group": "C2/m", "cell": {"a": 7.366, "b": 12.763, "c": 7.361, "beta": 109.5}, "sites": [["Ca", "2a", 0, 0, 0], ["Ca", "4g", 0, 0.3358, 0], ["Ca", "4h", 0, 0.1674, 0.5], ["Pb", "2d", 0, 0.5, 0.5], ["Se", "4i", 0.2436, 0, 0.7545], ["Se", "8j", 0.2444, 0.1706, 0.2456]]}}, "notes_on_the_results": {"notes": ["Through their 6 Se, Ca1 and Ca2 each share edges with 10 Ca and 2 Pb, and corners with 4 Ca (Ca–Se–Ca 177°) and 2 Pb. Through its 6 Se, Ca3 shares edges with 9 Ca and 3 Pb, and corners with 6 Ca (Ca–Se–Ca 177°). Through its 6 Se, Pb shares edges with 12 Ca, and corners with 6 Ca.", "The relaxed crystal is itself among the listed phases, one from Alexandria.", "No moments survive from a start with parallel spins.", "The band gap is indirect, from a point near k = (0.23, 0, 0.24) to the zone-boundary point k = (0, 1, 0). The least direct gap lies at the zone-boundary point k = (0, 1, 0). Here k is in the reciprocal axes of the conventional cell."], "on_the_method": {"known_error": "On compounds with a large volume per atom in our tests, it missed measured formation enthalpies by 0.06 eV per atom and volumes by 1.7% on average. Its competing phases and elements may have used any of our builds. Put on one zero, their energies agreed within 0.13 meV per atom in nine of ten, but about one magnetic run in fifty ended in another state."}}, "run_times": {"relaxation_and_ground_state": ["The learned potential PET-MAD, first guess at the structure, which DFT may not use (12 atoms): 10 s on 4 vCPUs (AMD EPYC).", "r²SCAN+rVV10 single point, 2 runs (12 atoms): 19 s (3×3×3 k-mesh) and 22 s (30 k-points, spin-polarised) on 4 vCPUs (Intel Xeon).", "r²SCAN+rVV10 single point (12 atoms, 5×5×5 k-mesh): 14 s on 16 vCPUs (Intel Xeon).", "r²SCAN+rVV10 relaxation (12 atoms, 30 k-points, 4 steps): 8 s on 16 vCPUs (Intel Xeon).", "r²SCAN+rVV10 single point with band energies, 2 runs (12 atoms, 36 k-points): 12 s (bands at 44 k-points) and 18 s (bands at 85 k-points) on 16 vCPUs (Intel Xeon).", "r²SCAN+rVV10 single point with band energies (12 atoms, 36 k-points, bands at 11 k-points): 21 s on 4 vCPUs (Intel Xeon).", "r²SCAN+rVV10+SOC single point with band energies (12 atoms, 3×3×3 k-mesh, bands at 11 k-points): 17 s on 16 vCPUs (Intel Xeon).", "Together these used 23 vCPU-minutes."]}}